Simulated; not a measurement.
{"formula": "Ca8NiAu2", "space_group": "C2/m", "property": "Bader charges", "method": {"name": "r²SCAN, with Bader's analysis of the density", "program": "our DFT code", "known_error": "In our tests on over 100 crystals, our DFT code's and VASP's mean charges of an element differed by 0.01 e in the median, and by about 0.3 e at most, in perchlorates, where our DFT code's match a calculation with all the electrons."}, "notes": ["Sites are numbered by element in the order of the structure's list, and are given only where an element's atoms differ by 0.05 e or more.", "A Bader charge is not an oxidation state: in a salt it's usually smaller, and in an alloy it also counts how the atoms share the space.", "Our own script averages the atoms' charges, and gives any maximum of the density on a bond between two like atoms of a non-metal or metalloid to those atoms.", "Electrons between the atoms, as in an electride, count as an atom's unless the density has a maximum there.", "The values leave out spin–orbit coupling."], "structure": {"cell": {"a": 18.508, "b": 4.035, "c": 9.627, "beta": 98.17}, "sites": [["Ca", "4i", 0.0985, 0, 0.5665], ["Ca", "4i", 0.1558, 0, 0.9849], ["Ca", "4i", 0.2885, 0, 0.6733], ["Ca", "4i", 0.4947, 0, 0.8056], ["Ni", "2a", 0, 0, 0], ["Au", "4i", 0.3173, 0, 0.2395]], "relaxed_in": "r²SCAN", "starting_structure": "a calculated one from the Alexandria database"}, "values": {"mean_charges_e": {"Ca": 0.98, "Ni": -2.4, "Au": -2.74}, "charges_of_unlike_sites_e": {"Ca1": 0.62, "Ca2": 1.28, "Ca3": 0.92, "Ca4": 1.12}, "mean_basin_volumes_Å3": {"Ca": 24.0, "Ni": 48.2, "Au": 57.7}}, "ground_state": {"method": "r²SCAN", "program": "our DFT code", "energy_above_hull_meV_per_atom": 75, "magnetic_order": "none"}, "run_times": {"this_property": ["Our DFT code, r²SCAN single point with Bader charges (11 atoms, 240 k-points): 24 s on 16 vCPUs (Intel Xeon)."]}}